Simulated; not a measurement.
{"formula": "Zn3BeSe4", "space_group": "P-43m", "property": "Raman spectrum", "method": {"name": "harmonic modes at Γ, from force constants, Born charges and Raman tensors by perturbation theory in r²SCAN, with Placzek's formula for a powder's areas at 532 nm and 300 K, off resonance", "program": "The DFT code, with our own scripts for the modes, their symmetries and their areas", "known_error": "In our tests on 40 insulators, half of 110 measured Raman lines were met within 1.4%, and nine in ten within 7%; the line of largest area was the one that is measured strongest in 8 of 10 crystals (whose spectra we took from memory), and no efficiency was set against a measured one."}, "notes": ["Strongest means of largest area. Widths aren't calculated, and a narrow line may stand taller.", "Only a few kinds of bond are examined in naming a mode's motion, so it may also stretch others.", "Stability away from Γ wasn't calculated.", "The remaining notes are on the crystal's structure and ground state.", "The gap in r²SCAN is typically 20 to 30% too narrow, by our tests."], "caution": "Some of these results are doubtful; see the notes after them.", "values": {"lines_allowed_by_symmetry": 6, "strongest_line_cm-1": 98, "strongest_line_percent_of_area": 60, "strongest_line_efficiency_1e-9_per_cm_per_sr": 330, "total_efficiency_1e-9_per_cm_per_sr": 550, "lines": [{"frequency_cm-1": 98, "symmetry": "T2", "area_percent_of_strongest": 100, "kinetic_energy_and_motion": "Se 52%, Zn 44%"}, {"frequency_cm-1": 196, "symmetry": "A1", "area_percent_of_strongest": 41, "kinetic_energy_and_motion": "Se 100%"}, {"frequency_cm-1": 204, "symmetry": "E", "area_percent_of_strongest": "<1", "kinetic_energy_and_motion": "Se 100%"}, {"frequency_cm-1": 206, "symmetry": "T2", "area_percent_of_strongest": 4, "kinetic_energy_and_motion": "Se 53%, Zn 47%"}, {"frequency_cm-1": 209, "symmetry": "T2", "area_percent_of_strongest": "<1", "kinetic_energy_and_motion": "Zn 69%, Se 31%"}, {"frequency_cm-1": 446, "symmetry": "T2", "area_percent_of_strongest": 19, "kinetic_energy_and_motion": "Be 94%; stretches Be–Se"}], "optical_modes_by_where_symmetry_allows_them": {"Raman": "A1 + E", "Raman and infrared": "4T2", "neither Raman nor infrared": "2T1"}, "mean_electronic_permittivity": 6.17}, "structure": {"cell": {"a": 5.54}, "sites": [["Zn", "3c", 0, 0.5, 0.5], ["Be", "1a", 0, 0, 0], ["Se", "4e", 0.2367, 0.2367, 0.2367]], "relaxed_in": "r²SCAN", "starting_structure": "a calculated one, made by putting other elements into a structure from the Materials Project or the Crystallography Open Database and relaxing it with the learned potential PET-OMat"}, "ground_state": {"method": "r²SCAN", "program": "dft", "energy_above_hull_meV_per_atom": 17, "magnetic_order": "none"}, "notes_on_the_results": {"notes": ["With a least direct gap of only 2.48 eV in r²SCAN, the Raman strengths are rough, and in our test a gap of 1.2 eV gave ZnO the wrong strongest line. They grow fast as a gap narrows, so any error in the gap shows in them, and a laser of 2.33 eV that is near the real gap, or above it, gives other strengths, by resonance.", "Polar modes are given at their transverse frequencies, with only the Raman area that is scattered within about 15 cm⁻¹ of those. Their longitudinal and oblique waves scatter at other frequencies, up to 469 cm⁻¹, and are left out of the lines, the total and the shares."]}, "run_times": {"this_property": ["r²SCAN DFPT Γ-point phonons, permittivity and Born charges with their ground state (8 atoms, 5×5×5 k-mesh, further k-points of its own for the field's response): 22 s on 16 vCPUs (AMD EPYC).", "r²SCAN DFPT Raman tensors and χ⁽²⁾ with their ground state (8 atoms, 4×4×4 k-mesh, 6×6×6 k-mesh for the density and further k-points of its own for the field's response): 43 s on 16 vCPUs (AMD EPYC).", "Together these used 17 vCPU-minutes."]}}